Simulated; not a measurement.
{"formula": "MgAl2O4", "space_group": "Fd-3m", "property": "relaxed structure and ground state", "method": {"name": "B3LYP", "program": "dft", "in_general": "The crystal is relaxed with density functional theory in a plane-wave PAW code, using B3LYP, a hybrid functional that was fitted to molecules, with a fifth of exact exchange, with spin. DFT starts from a learned potential's guess (PET-MAD or PET-OMat) where that lies near the starting structure, and from the starting structure too where the guess goes far. A few collinear magnetic orders are tried wherever a moment survives, and the relaxation keeps the starting symmetry unless such an order lowers it. All this is at 0 K, for perfectly ordered crystals, without zero-point energy, spin–orbit coupling, a Hubbard U or long-range dispersion forces. Here r²SCAN relaxes each crystal first and searches its magnetic orders. B3LYP then relaxes it again on a coarser k-mesh, and its energy is corrected to the usual mesh by the change that r²SCAN shows between the two. In HSE06, where we tested it, that leaves an error of about 2 meV per atom in an insulator, and up to 20 in a metal. Where both functionals give a crystal no moments and a gap of over 0.15 eV, and r²SCAN shows that the coarser mesh displaces its structure, that is corrected in the same way."}, "structure": {"origin_choice": 2, "cell": {"a": 8.119}, "sites": [["Mg", "8a", 0.125, 0.125, 0.125], ["Al", "16d", 0.5, 0.5, 0.5], ["O", "32e", 0.2636, 0.2636, 0.2636]], "relaxed_in": "B3LYP", "starting_structure": "a measured one from the Crystallography Open Database", "before_relaxation": {"space_group": "Fd-3m", "origin_choice": 2, "cell": {"a": 8.09}, "sites": [["Mg", "8a", 0.125, 0.125, 0.125], ["Al", "16d", 0.5, 0.5, 0.5], ["O", "32e", 0.2633, 0.2633, 0.2633]]}}, "values": {"volume_Å3_per_atom": 9.56, "density_g_per_cm3": 3.53, "formation_energy_eV_per_atom": -3.336, "band_gap_eV": 7.54, "least_direct_gap_eV": 7.55, "magnetic_order": "none"}, "measured": ["Measured at an unlisted temperature: a = 8.090 Å (Finger et al., Physics and Chemistry of Minerals, 1986; COD 9005807). The relaxed volume is 1.1% larger. In the measured cell, the relaxed fractional coordinates put every atom within 0.01 Å of its measured place."], "notes_on_the_results": {"notes": ["Relaxed MgAl₂O₄: space group Fd-3m, 14 atoms in the primitive cell, 9.56 Å³ per atom, 3.53 g/cm³", "Neighbours: Mg has 4 O at 1.95 Å [MgO₄ tetrahedron]. Al has 6 O at 1.93 Å [AlO₆ octahedron, angles 83 to 97°]. O has 3 Al at 1.93 Å and 1 Mg at 1.95 Å. The shortest Al–Al distance is 2.87 Å, Mg–Al 3.37 Å and Mg–Mg 3.52 Å.", "Formation energy: −3.336 eV per atom, from hcp Mg (space group P6_3/mmc), fcc Al (space group Fm-3m) and O₂ molecules.", "Magnetism: no moments.", "r²SCAN had relaxed the crystal to 9.43 Å³ per atom.", "Band gap (B3LYP): 7.54 eV, indirect, from a point near k = (0.24, 0.24, 0.05) to Γ. At their nearest, the two edges' k-points lie 0.26 Å⁻¹ apart. The least direct gap is 7.55 eV, at Γ. On this structure r²SCAN's gap is 6.07 eV, and its least direct gap is 6.09 eV. Here k is in the reciprocal axes of the conventional cell."]}, "run_times": {"this_calculation": ["r²SCAN single point, 4 runs (14 atoms): from 1 s (3×3×3 k-mesh) to 8 s (4×4×4 k-mesh, spin-polarised) on 4 vCPUs (Intel Xeon), summing to 15 s.", "r²SCAN relaxation (14 atoms, 4×4×4 k-mesh, 4 steps): 6 s on 4 vCPUs (Intel Xeon).", "B3LYP relaxation (14 atoms, 3×3×3 k-mesh, 4 steps): 12 s on 16 vCPUs (Intel Xeon).", "r²SCAN single point with band energies, 2 runs (14 atoms, 4×4×4 k-mesh): 3 s (bands at 9 k-points) and 15 s (bands at 33 k-points) on 4 vCPUs (Intel Xeon).", "B3LYP single point with band energies (14 atoms, 4×4×4 k-mesh, bands at 1 k-point): 8 s on 16 vCPUs (Intel Xeon).", "Together these used 7.9 vCPU-minutes."]}}